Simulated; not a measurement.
{"formula": "C7H4AsF7N4S3", "space_group": "P-1", "property": "refractive index and optical absorption", "method": {"name": "r²SCAN+rVV10 by independent particles, moved to HSE06's gap, without excitons, local fields, phonons or spin–orbit coupling", "program": "dft", "known_error": "In our tests on three crystals of molecules or rare-gas atoms the refractive index was 6 to 9% too high, partly because their relaxed cells are denser than the measured ones."}, "notes": ["The onsets rest on HSE06's gap, which is too narrow in such crystals, and leave out excitons, which lower a real edge and so take back much of that error, or reverse it. In our two tests, that gap lay 0.3 and 0.4 eV above the measured edge of absorption.", "Coordinates of k are in the reciprocal axes of the conventional cell."], "caution": "The crystal's structure or ground state is in some doubt; see the notes after the results.", "structure": {"cell": {"a": 6.479, "b": 7.763, "c": 14.134, "alpha": 81.27, "beta": 84.83, "gamma": 67.06}, "sites": [["C", "2i", -0.0029, 0.2491, 0.0485], ["C", "2i", 0.0175, 0.7675, 0.0465], ["C", "2i", 0.1592, 0.2309, 0.8898], ["C", "2i", 0.186, 0.2599, 0.0834], ["C", "2i", 0.2092, 0.2684, 0.185], ["C", "2i", 0.3484, 0.2451, 0.9218], ["C", "2i", 0.3621, 0.257, 0.0175], ["H", "2i", 0.1486, 0.2181, 0.8153], ["H", "2i", 0.1647, 0.7808, 0.0697], ["H", "2i", 0.485, 0.2449, 0.8718], ["H", "2i", 0.5096, 0.2649, 0.0436], ["As", "2i", 0.2506, 0.7747, 0.3288], ["N", "2i", 0.0232, 0.3467, 0.2364], ["N", "2i", 0.0684, 0.3498, 0.4268], ["N", "2i", 0.4189, 0.1978, 0.2135], ["N", "2i", 0.4877, 0.8201, 0.5995], ["S", "2i", 0.0759, 0.6022, 0.6637], ["S", "2i", 0.3057, 0.2617, 0.4705], ["S", "2i", 0.415, 0.8542, 0.7066], ["F", "2i", 0.0167, 0.2247, 0.6429], ["F", "2i", 0.1567, 0.9089, 0.2196], ["F", "2i", 0.175, 0.7531, 0.8915], ["F", "2i", 0.1803, 0.9806, 0.3809], ["F", "2i", 0.3207, 0.5689, 0.2757], ["F", "2i", 0.3455, 0.6404, 0.4373], ["F", "2i", 0.4828, 0.225, 0.7005]], "relaxed_in": "r²SCAN+rVV10", "starting_structure": "a measured one from the Crystallography Open Database"}, "values": {"refractive_index_at_long_wavelengths": 1.93, "electronic_permittivity": 3.71, "refractive_index_at_589_nm": 2.09, "refractive_index_at_589_nm_by_polarisation": {"at 13° from b": 1.57, "nearly perpendicular to the bc plane": 2.13, "at 10° from c": 2.47}, "birefringence_at_long_wavelengths": 0.661, "birefringence_at_589_nm": 0.904, "abbe_number": null, "onset_of_direct_absorption_at_1_per_μm_eV": 2.64, "onset_above_band_gap_eV": 0.21, "onset_of_direct_absorption_at_10_per_μm_eV": 2.85, "direct_absorption_at_589_nm_per_μm": 0, "efficiency_of_an_ideal_solar_cell_0.5_μm_thick_by_direct_absorption_percent": 10.3}, "ground_state": {"method": "r²SCAN+rVV10", "program": "dft", "energy_above_hull_meV_per_atom": 282, "magnetic_order": "none"}, "notes_on_the_results": {"notes": ["Every transition is moved up by 0.64 eV, which makes the least direct gap 2.49 eV, as in HSE06. The band gap in HSE06 is 2.43 eV, and without phonons nothing is absorbed between the two.", "The transition across r²SCAN+rVV10's least direct gap, at the zone-boundary point k = (0, 0.5, 0.5), is forbidden or nearly so: its Kane energy 2|p|²/m is under 0.01 eV. The first transition at that point whose mean Kane energy is 1 eV or more lies 0.75 eV higher.", "Some polarisation reaches 1 per μm at 2.52 eV, and at 3.20 eV all of them do, a spread of 0.67 eV. The first polarisation lies at 37° from a and the last at 17° from b, 86° apart.", "Up to 9 eV, the mean ε₂, smoothed by 0.1 eV, has 5 peaks, of which the lowest in energy and the most prominent are 4.0 at 3.2 eV, 3.6 at 5.2 eV, 2.6 at 6.1 eV and 2.0 at 7.3 eV.", "The mean index rises by 0.2458 from 656 to 486 nm, for an Abbe number of 4.4, which doesn't count, since the crystal absorbs at or near those wavelengths.", "Sunlight (AM1.5G) offers 7.1 mA/cm² above the band gap of 2.43 eV, of which a film 500 nm thick on a mirror, with no reflection at its front, absorbs 5.3 by direct transitions. With only the radiative loss of a perfect absorber with that gap, a film's efficiency would be 10.3%.", "The remaining notes are on the crystal's structure and ground state.", "In our tests on crystals of molecules, so narrow a gap in r²SCAN+rVV10 was typically 25 to 40% narrower than HSE06's, which may itself be too narrow."]}, "run_times": {"this_property": ["HSE06 single point with band energies (52 atoms, 18 k-points, bands at 6 k-points): 33 s on 32 vCPUs (Intel Xeon).", "r²SCAN+rVV10 single point with independent-particle optics (52 atoms, 30 k-points, 278 bands, k·p interpolation between the k-points): 90 s on 16 vCPUs (Intel Xeon).", "r²SCAN+rVV10 single point with independent-particle optics (52 atoms, 30 k-points, 1 k-point for the optics, 71 empty bands): 61 s on 16 vCPUs (Intel Xeon).", "Together these used 58 vCPU-minutes."]}}